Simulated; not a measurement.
{"formula": "Gd3(BO3)S3", "space_group": "P-1", "property": "effective masses", "method": {"name": "r²SCAN without spin–orbit coupling or phonons, as the bare bands' conductivity masses, averaged over each edge's carriers at 300 K", "program": "The DFT code and BoltzTraP2 26.3.1", "known_error": "We have no test on magnets, whose masses depend strongly on the functional."}, "notes": ["A carrier's mass is the harmonic mean over directions.", "The distance to the next band is the least at one k-point, among the states within 0.1 eV of the edge.", "Spin–orbit coupling on its heavy atoms can change the masses markedly.", "The moments are held in their order, which a real crystal may have lost at 300 K. Another order, even of nearly the same energy, can halve or double a heavy mass.", "Coordinates of k are in the reciprocal axes of the conventional cell.", "The remaining notes are on the crystal's structure and ground state.", "The gap in r²SCAN is typically 20 to 30% too narrow, by our tests.", "r²SCAN can choose the wrong magnetic order, or give one to a crystal that really has none."], "caution": "The crystal's structure or ground state is in some doubt; see the notes after the results.", "structure": {"cell": {"a": 3.983, "b": 7.609, "c": 11.186, "alpha": 91.25, "beta": 91.24, "gamma": 90.49}, "sites": [["Gd", "2i", 0.2262, 0.2379, 0.006], ["Gd", "2i", 0.2294, 0.6298, 0.6771], ["Gd", "2i", 0.2639, 0.1397, 0.6477], ["B", "2i", 0.3912, 0.5602, 0.1478], ["O", "2i", 0.2654, 0.6297, 0.0442], ["O", "2i", 0.2776, 0.4014, 0.1882], ["O", "2i", 0.3216, 0.3638, 0.802], ["S", "2i", 0.2367, 0.6264, 0.4176], ["S", "2i", 0.252, 0.9413, 0.8602], ["S", "2i", 0.2533, 0.1158, 0.395]], "relaxed_in": "r²SCAN", "starting_structure": "a measured one from the Crystallography Open Database"}, "values": {"electron_mass_mₑ": 0.77, "electron_masses_by_direction_mₑ": {"at 8° from [1−10]": 0.51, "at 27° from [110]": 0.53, "normal to the ab plane": 40}, "electron_density_of_states_mass_mₑ": 1.3, "effective_density_of_conduction_states_at_300_K_per_cm3": 3.7e+19, "conduction_bottom_at": "zone-boundary point k = (0, 0, 0.5)", "distance_to_the_next_conduction_band_of_its_spin_eV": 0.55, "hole_mass_mₑ": 1.1, "hole_masses_by_direction_mₑ": {"at 12° from [101]": 0.67, "at 30° from a": 1.3, "at 2° from b": 2.8}, "hole_density_of_states_mass_mₑ": 1.1, "effective_density_of_valence_states_at_300_K_per_cm3": 3.1e+19, "valence_top_at": "Γ", "distance_to_the_next_valence_band_of_its_spin_eV": 0.17}, "ground_state": {"method": "r²SCAN", "program": "dft", "energy_above_hull_meV_per_atom": 0, "magnetic_order": "antiferromagnetic", "kind_of_order_is_decided_in_this_method": false}, "notes_on_the_results": {"notes": ["The remaining notes are on the crystal's structure and ground state.", "The magnetic order is undecided, since the lowest states are too close to rank with confidence.", "The gap depends on the order: in r²SCAN and on the same k-points, another state, with a net moment of 7.0 μB per formula unit, has a gap that is 0.21 eV narrower."]}, "run_times": {"this_property": ["r²SCAN single point with band energies, 5 runs (20 atoms, 120 k-points, spin-polarised): from 75 s (bands at 82 k-points) to 2.3 min (bands at 292 k-points) on 16 vCPUs (AMD EPYC), summing to 9.6 min.", "BoltzTraP2, band interpolation and Boltzmann transport (20 atoms, 8 bands, 610 irreducible k-points): 8 s on 4 vCPUs (AMD EPYC).", "Together these used 2.6 vCPU-hours."]}}